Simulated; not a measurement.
{"formula": "CuIn2AsS2", "space_group": "I-4m2", "property": "Seebeck coefficient against doping and temperature", "of": {"carriers": "electrons"}, "method": {"name": "Boltzmann equation at a constant relaxation time, on HSE06's bands with spin–orbit coupling", "program": "The DFT code and BoltzTraP2 26.3.1", "known_error": "In our tests on five undoped semimetals at 300 K, it had the wrong sign in two, and missed the measured coefficients by 8 to 79 μV/K, while it gave another, Fe₂VAl, a false gap of about 1 eV. In later tests with the DFT code on ScAs and WSi₂, whose bands overlap by over 1 eV, it had the right signs, and missed their small coefficients by up to 7 μV/K. In our tests on 16 doped crystals with gaps under 1 eV in r²SCAN, it missed 66 measured coefficients by 20 μV/K in the median, and nine in ten by under 70. Our tests had bands that were fitted to HSE06's levels at fewer k-points. Our checks add no k-points between the lines that a note describes, so a value can occasionally be off by several times what they show, above all where many bands cross near an edge, as in a supercell."}, "notes": ["Each mass is that of one parabolic band with as many electrons and the same conductivity or Seebeck coefficient. Those are of the electrons alone, and count the undoped crystal's own among them.", "The values without an axis are for grains of all orientations side by side.", "While one sign of carrier conducts, the coefficient depends on how the relaxation time changes with energy, and not on its length. The second set of values has scattering in proportion to the density of states, which in doped crystals missed measurements by more, nearly always falling short, and sometimes had the wrong sign.", "The highest power factor is sought among the dopings of 10¹⁷ to 10²¹ per cm³ that give the coefficient the carriers' own sign, and leave the Fermi level within 0.5 eV of the gap.", "Doping only moves the Fermi level in the static crystal's bands, which is crude at 10²¹ per cm³. Phonon drag and polarons are left out, and whether the crystal can be so doped or so heated isn't calculated.", "The remaining notes are on the crystal's structure and ground state.", "r²SCAN puts Cu's and Ag's filled d levels too high, so such a compound's gap is typically 0.6 to 1.1 eV too narrow, and can close."], "caution": "Some of these results are doubtful; see the notes after them.", "values": {"net_doping_per_cm3": [1e+18, 1e+19, 1e+20, 1e+21], "seebeck_coefficient_microvolt_per_K": {"300 K": [-193, -64, null, null], "600 K": [-285, -122, null, null], "900 K": [-292, -169, null, null]}, "seebeck_coefficient_with_scattering_by_density_of_states_microvolt_per_K": {"300 K": [-142, -27, null, null], "600 K": [-222, -64, null, null], "900 K": [-252, -100, null, null]}, "seebeck_coefficient_by_axis_microvolt_per_K": {"a": {"300 K": [-193, -64, null, null], "600 K": [-285, -122, null, null], "900 K": [-287, -169, null, null]}, "c": {"300 K": [-192, -64, null, null], "600 K": [-284, -122, null, null], "900 K": [-300, -169, null, null]}}, "conductivity_over_relaxation_time_1e18_per_ohm_m_s": {"300 K": [0.28, 2.2, null, null], "600 K": [0.24, 2.1, null, null], "900 K": [0.29, 1.9, null, null]}, "conductivity_over_relaxation_time_by_axis_1e18_per_ohm_m_s": {"a": {"300 K": [0.26, 2.1, null, null], "600 K": [0.23, 2.0, null, null], "900 K": [0.28, 1.8, null, null]}, "c": {"300 K": [0.3, 2.4, null, null], "600 K": [0.27, 2.3, null, null], "900 K": [0.31, 2.1, null, null]}}, "undoped_seebeck_coefficient_microvolt_per_K": {"600 K": -399, "900 K": -258}, "undoped_seebeck_coefficient_with_scattering_by_density_of_states_microvolt_per_K": {"600 K": -493, "900 K": -309}, "undoped_seebeck_coefficient_by_axis_microvolt_per_K": {"a": {"600 K": -382, "900 K": -242}, "c": {"600 K": -430, "900 K": -288}}, "undoped_conductivity_over_relaxation_time_1e18_per_ohm_m_s": {"600 K": 0.011, "900 K": 0.16}, "undoped_conductivity_over_relaxation_time_by_axis_1e18_per_ohm_m_s": {"a": {"600 K": 0.011, "900 K": 0.15}, "c": {"600 K": 0.012, "900 K": 0.17}}, "undoped_carriers_of_each_sign_per_cm3": {"600 K": 3.9e+16, "900 K": 6.5e+17}, "fermi_level_above_the_conduction_band_bottom_eV": {"300 K": [0.02, 0.16, null, null], "600 K": [-0.03, 0.14, null, null], "900 K": [-0.09, 0.11, null, null]}, "conductivity_mass_in_electron_masses": {"300 K": [0.1, 0.13, null, null], "600 K": [0.12, 0.13, null, null], "900 K": [0.13, 0.15, null, null]}, "seebeck_mass_in_electron_masses": {"300 K": [0.09, 0.1, null, null], "600 K": [0.097, 0.11, null, null], "900 K": [0.11, 0.11, null, null]}, "highest_power_factor_over_relaxation_time_1e10_W_per_m_K2_s": {"300 K": 1.1, "600 K": 3.1, "900 K": 5.8}, "doping_at_that_power_factor_per_cm3": {"300 K": 2e+18, "600 K": 9e+18, "900 K": 2e+19}, "seebeck_coefficient_at_that_power_factor_microvolt_per_K": {"300 K": -133, "600 K": -130, "900 K": -126}, "gap_of_these_bands_eV": 0.63}, "structure": {"cell": {"a": 4.098, "c": 16.815}, "sites": [["Cu", "2a", 0, 0, 0], ["In", "4e", 0, 0, 0.345], ["As", "2c", 0, 0.5, 0.25], ["S", "4f", 0, 0.5, 0.5676]], "relaxed_in": "r²SCAN", "starting_structure": "a calculated one, made by putting other elements into a structure from the Materials Project or the Crystallography Open Database and relaxing it with the learned potential PET-OMat"}, "ground_state": {"method": "r²SCAN", "program": "dft", "energy_above_hull_meV_per_atom": 34, "magnetic_order": "none"}, "notes_on_the_results": {"notes": ["HSE06's levels were calculated at every k-point. A rough fit to them, from r²SCAN's bands, served only to choose the first of those k-points.", "The bands have a gap of 0.63 eV, against next to no gap or overlap in r²SCAN with spin–orbit coupling.", "Within 0.3 eV of their bottom, the conduction bands have minima at Γ (one valley).", "The sums count the calculated bands' states within 1.2 eV of the band edges, with BoltzTraP2's limit on the Fermi function's argument (fd._FD_XMAX) set to 60. For the second set, our script finds the mean squared velocity at each energy in bins of 0.005 meV, on up to eight randomly shifted k-meshes.", "BoltzTraP2 interpolated the bands from 393 k-points that symmetry leaves distinct, and misses further points near the edges by about 1 meV. The crystal's lattice planes lie up to 8.4 Å apart, so each k-point near a band edge was put on a line of 12 across the zone, at right angles to those planes. As a check, the sums were repeated with lines of half as many, and with a Fourier series that is smoother from one line to the next, each time with other random shifts. That changes the given tables of Seebeck coefficients and conductivities by 4% or less, with a coefficient's size taken as at least 86 μV/K and at most 500.", "If the real crystal has a gap, even HSE06 may leave it too narrow or closed, since the structure was relaxed without one, which can move the bonds that set it.", "The undoped crystal's own electrons and holes change the coefficient by 10 μV/K or more up to 10¹⁸ per cm³ at 900 K, and the second set's often at heavier doping and lower temperature too. Those values hang on the gap, and on giving electrons and holes the same relaxation time.", "The undoped values hang on the gap, and the coefficient above all on the assumption that electrons and holes have the same relaxation time. At 600 K they hold only for a perfect crystal, since a real one's defects can outnumber so few carriers. At 300 K so few carriers cross the gap that they aren't given.", "A null Seebeck coefficient at one doping is where the Fermi level would lie over 0.5 eV beyond the gap, which wasn't calculated."]}, "run_times": {"this_property": ["r²SCAN+SOC single point with band energies, 7 runs (6 atoms, 400 k-points): from 12 s (bands at 12 k-points) to 17 s (bands at 76 k-points) on 16 vCPUs (AMD EPYC), summing to 96 s.", "Gaussian-process model of a hybrid's correction to the bands, 5 runs: 1 to 2 s each on 4 vCPUs (Intel Xeon), summing to 7 s.", "HSE06+SOC single point with band energies, 4 runs (6 atoms, 75 k-points, light settings): from 78 s (bands at 12 k-points) to 91 s (bands at 18 k-points) on 16 vCPUs (AMD EPYC), summing to 5.5 min.", "HSE06+SOC single point with band energies, 5 runs (6 atoms, 75 k-points, light settings): from 6.2 min (bands at 2 k-points) to 14 min (bands at 89 k-points) on 16 vCPUs (Intel Xeon), summing to 49 min.", "BoltzTraP2, band interpolation and Boltzmann transport, 3 runs (6 atoms, 12 bands): from 27 s to 38 s (both of those: 393 irreducible k-points) on 4 vCPUs (AMD EPYC), summing to 1.7 min.", "BoltzTraP2, band interpolation and search for valleys (6 atoms, 12 bands, 152 irreducible k-points): 14 s on 4 vCPUs (AMD EPYC).", "Together these used 15 vCPU-hours."]}}